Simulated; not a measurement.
{"fragment": "CH3OH", "formula": "CH4O", "face": "tetragonal MoSi₂(112)", "about": "Part of a network of reactions for the thermal atomic layer deposition of MoSi2 on itself. The slab was cut from the crystal at rev-vdW-DF2's lattice (a = 3.215, c = 7.867 Å), and is 8.3 Å thick, with its lowest 57% of atoms held and Si outermost. In rev-vdW-DF2 it had the lowest surface energy of 19 endings of 9 low-index faces that aren't polar, each in its smallest cell, at chemical potentials midway between those of the film's equilibria with its two neighbouring solids. In rev-vdW-DF2's tests of this slab with Cl, CO and an adatom, a finer k-mesh than the energies' moved an energy of adsorption by up to 0.02 eV (1.8%), a wider cell (where the site was the same) by 0.03 eV (2.3%), and more held layers by 0.09 eV (7.4%), where the percentages are of those energies' mean size. Its outer atoms shift off their symmetric places, in patterns that lie within 0.02 eV a cell of one another. The film is taken to be this form of the crystal, though it may grow in another, or be amorphous.", "method": "Plane-wave PAW DFT. rev-vdW-DF2 made the structures and vibrations, from starts that learned potentials proposed, and r²SCAN+rVV10, optB88-vdW and RPBE are single points on those structures. optB88-vdW is close kin to rev-vdW-DF2, so their agreement shows little, and RPBE has no dispersion, so it binds large fragments too weakly. A star marks what is adsorbed. Each fragment is alone in its cell on a clean face, where a film that grows is crowded and rough. Energies are electronic, with no zero-point energy unless they say so. The slab is Mo24Si60, with its lowest 48 atoms held, in a cell of 1.24 nm² by 25 Å, with a dipole correction. Its k-mesh is 2×2 shifted for structures and 3×3 for energies, which are extrapolated from a Gaussian smearing of 0.2 eV. Each energy had a search for lower electronic states. rev-vdW-DF2's also tested for a magnet, and the other methods have spin only where it found one. Free molecules and solids were relaxed in rev-vdW-DF2 too, in cells and meshes of their own, and each method has one cutoff for them and the slab. Atoms count as bonded within 1.22 times the sum of their covalent radii plus 0.1 Å, and hollows of different stacking aren't told apart. Wavenumbers are with the slab held still, so by the reduced mass the stretch of a bond to one of its atoms is too low, by up to about half where that atom is much the lighter.", "search": "The learned potential PET-MAD relaxed 40 starts, which were made by docking it at random sites. It then tried 16 changes to the lowest. Another learned potential relaxed 96 more starts. DFT relaxed 5 of the proposed structures.", "known_errors": ["Against 9 binding energies of H, O and small molecules on Ru, Rh and Ir, derived from measurements, the mean absolute error was 0.33 eV (29% of the mean size) in rev-vdW-DF2, 0.49 (43%) in r²SCAN+rVV10, 0.33 (29%) in optB88-vdW and 0.29 (25%) in RPBE. In rev-vdW-DF2, all of them were too strong. RPBE's error is mostly that of NH₃ and two alkanes, which it binds too weakly or not at all. In rev-vdW-DF2, 7 differences between them of over 0.2 eV (0.61 on average) were 25% off, and 100% had the right sign. So rev-vdW-DF2 missed our pass mark (0.2 eV and 25%, with differences under 50% off and 85% right in sign). Trends between faces are barely tested. No measured case had a halogen, a precursor or a large ligand, or was on Mo or a compound.", "A random 75 early fragments were searched again, about three times as hard and from another seed. In rev-vdW-DF2 that found a state over 0.1 eV lower (3% of a mean formation energy) in 6 of them, by at most 0.8 eV. The larger ones among them had had about 50 to 65 starts on PET-MAD, where later ones have 112."], "adsorption_energy_eV": {"reaction": "CH3OH(g) → CH3OH*", "rev-vdW-DF2": -0.7, "r²SCAN+rVV10": -0.83, "optB88-vdW": -0.7, "RPBE": -0.2, "range": "0.63 eV, 104% of their mean size (0.13 eV without RPBE)", "signs": "agree"}, "formation_energy_eV": {"reaction": "CH4(g) + H2O(g) → CH3OH* + H2(g)", "rev-vdW-DF2": 0.47, "r²SCAN+rVV10": 0.45, "optB88-vdW": 0.45, "RPBE": 1.09, "range": "0.64 eV, 104% of their mean size (0.02 eV without RPBE)", "signs": "agree"}, "desorption": {"about": "Whole, by detailed balance with an ideal gas, assuming that every collision sticks with no barrier, on 15 sites a nm². It may react sooner. The adsorbate's atoms vibrate harmonically on a rigid slab, with imaginary modes and those under 50 cm⁻¹ raised to that, which understates the entropy of what is loosely bound.", "°C": [200, 300, 400], "rev-vdW-DF2_zero_point_change_on_adsorbing_eV": 0.06, "free_energy_of_adsorption_at_10_Pa_eV": {"rev-vdW-DF2": [0.5, 0.74, 0.97], "r²SCAN+rVV10": [0.37, 0.61, 0.84], "optB88-vdW": [0.5, 0.74, 0.97]}, "log10_rate_constant_per_s": {"rev-vdW-DF2": [9.5, 10.6, 11.4], "r²SCAN+rVV10": [8.1, 9.5, 10.4], "optB88-vdW": [9.5, 10.6, 11.3], "range": [1.4, 1.1, 1.0]}, "unbound_at_this_structure_or_too_weakly_bound_for_a_rate_in": ["RPBE"]}, "in_rev-vdW-DF2": {"bonded": "O to 1 Si", "bonds_to_the_slab_Å": {"O5–Si(s)": [2.01]}, "own_bonds_Å": {"C1–H2": 1.1, "C1–H3": 1.1, "C1–H4": 1.1, "C1–O5": 1.46, "O5–H6": 0.98}, "bader_charge_e": -0.04, "bader_charges_e": {"C1": 0.4, "H2": 0.06, "H3": 0.04, "H4": 0.05, "O5": -1.17, "H6": 0.58}, "work_function_eV": {"clean": 4.58, "with_it": 3.78}, "largest_move_of_a_slab_atom_Å": 0.12, "wavenumbers_cm-1": "69 79 96 145 180 266 577 920 1051 1129 1295 1407 1430 1442 2951 3041 3070 3473", "poses_and_their_eV_above_it_on_the_structures_mesh": [["O to 1 Si", 0.0], ["O to 1 Si", 0.03]], "structure_Å": "C1 0.00 0.00 2.65; H2 0.93 0.54 2.44; H3 -0.09 -0.21 3.72; H4 -0.86 0.57 2.27; O5 0.11 -1.28 1.94; H6 -0.74 -1.77 1.98; Si(s) 0.51 -1.21 -0.03"}, "run_times": ["a search for a fragment's poses with the learned potential PET-MAD (90 atoms): 216 s on 16 vCPUs (AMD EPYC).", "relaxations with a learned potential, and not DFT (90 atoms): 7 s on one shared H100.", "rev-vdW-DF2 relaxation of a slab, 6 runs (84 to 90 atoms): 23 to 221 s each on 16 vCPUs (AMD EPYC, Intel Xeon).", "rev-vdW-DF2 single point on a slab, with a search for lower electronic states, 3 runs (84 to 90 atoms): 16 to 317 s each on 16 vCPUs (AMD EPYC).", "r²SCAN+rVV10 single point on a slab, with a search for lower electronic states, 2 runs (84 to 90 atoms): 92 to 149 s each on 16 vCPUs (AMD EPYC).", "optB88-vdW single point on a slab, with a search for lower electronic states, 2 runs (84 to 90 atoms): 29 to 58 s each on 16 vCPUs (AMD EPYC).", "RPBE single point on a slab, with a search for lower electronic states, 2 runs (84 to 90 atoms): 41 to 49 s each on 16 vCPUs (AMD EPYC).", "rev-vdW-DF2 force constants of an adsorbate by finite differences in the DFT code (90 atoms): 782 s on 16 vCPUs (AMD EPYC)."]}